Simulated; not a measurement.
{"formula": "Rh2Be7", "space_group": "Cmcm", "property": "optical response and colour of a metal", "method": {"name": "r²SCAN", "program": "dft", "known_error": "In our tests on 21 metals, its reflectance near 633 nm missed the measured one by 4 percentage points in the median, but by 19 to 28 in copper, TiN and AuAl₂, and in an earlier test by 38 in VN."}, "notes": ["The spectrum is that of independent particles, without local fields or spin–orbit coupling. The free electrons' damping isn't calculated, but taken as 0.1 eV. The transitions between bands are smeared by 0.1 eV, and their lifetimes, which would smooth peaks and dips, are left out.", "A reflectance is a flat surface's at normal incidence, and the colour is that of its mirror reflection in daylight. They and ε are means over polarisations. The film is free-standing and has that mean ε, and the sunlight is AM1.5G. The sphere is far smaller than the wavelength, and a value for a range is a mean over photon energy.", "The lowest plasmon is taken as the first energy at which ε₁ rises through zero with an ε₂ under 2, or under 5 if that zero is sharp. The strongest peak of energy loss can lie far higher. Over 8 eV ε₁ often grazes zero, so the plasmon can be many eV wide, and another zero could have counted. Its energy hasn't been tested against measurement."], "values": {"unscreened_plasma_energy_of_free_electrons_eV": 4.9, "least_unscreened_plasma_energy_over_polarisations_eV": 3.65, "polarisation_of_plasmon_and_onset": "along a", "lowest_plasmon_eV": 21.59, "interband_onset_eV": null, "reflectance_percent": {"450 nm": 48, "550 nm": 59, "633 nm": 59, "650 nm": 59}, "permittivity_at_633_nm": {"ε1": -3.9, "ε2": 21}, "interband_ε2": {"0.5 eV": 53, "0.75 eV": 36, "1 eV": 38, "1.25 eV": 34, "1.5 eV": 24, "2 eV": 21, "3 eV": 11, "5 eV": 6.9}, "plasmonic_quality_−ε1/ε2_at_633_nm": 0.19, "colour_CIELAB": {"L*": 81, "a*": 0, "b*": 10, "C*": 10}, "sunlight_absorbed_by_an_opaque_piece_percent": 39, "daylight_through_a_10_nm_film_percent": 27, "width_of_hyperbolic_range_eV": 0.0, "absorption_of_a_small_sphere_in_water_um2_per_um3": {"400 to 700 nm": 18, "700 to 1350 nm": 4.8}, "mean_interband_ε2_from_800_to_2500_nm": 36}, "structure": {"cell": {"a": 7.181, "b": 4.199, "c": 10.599}, "sites": [["Rh", "8f", 0, 0.1719, 0.1176], ["Be", "4c", 0, 0.6774, 0.25], ["Be", "8g", 0.2445, 0.4181, 0.25], ["Be", "16h", 0.1589, 0.3208, 0.5766]], "relaxed_in": "r²SCAN", "starting_structure": "a guess, made by putting other elements into another crystal's structure, and relaxing or resizing it with learned potentials"}, "ground_state": {"method": "r²SCAN", "program": "dft", "energy_above_hull_meV_per_atom": 0, "magnetic_order": "none"}, "notes_on_the_results": {"notes": ["The free electrons' plasma energy is 4.90 eV (5.5 along a, 5.3 along b and 3.6 along c). The plasmon is given for light polarised along a, where the crystal conducts best. That polarisation's ε₁ first rises through zero at 4.72 eV, but with an ε₂ of 7.2 that is too damped to count as a plasmon. The lowest zero that is sharp, or has little loss, is the plasmon at 21.59 eV.", "For light polarised along a, the ε₂ of the transitions between bands is already over 1 at 0.3 eV, the lowest energy that is looked at, so no onset is given. A clear window, in which it stays under 1 just above the plasmon, is looked for only where the plasmon lies under 5 eV.", "At 633 nm, by axis, ε is −6.1 + 17i along a, −9.4 + 23i along b and 3.7 + 25i along c. Depending on the polarisation, it reflects 59% along a, 65% along b and 55% along c, a contrast of 10 points.", "The absorption of a small sphere of it in water has no strong, clear peak between 0.5 and 5 eV, but rises to 60 μm² per μm³ by 5 eV. The sphere's plasmon needs ε₁ near −3.5 and a small ε₂.", "From 2.49 eV to 4.56 eV, ε₁ is negative for one polarisation and positive for another, and that is the widest of several such stretches. But to count as hyperbolic it has to be larger in size than ε₂ in both, and no such range is 0.05 eV wide. Within that stretch it comes nearest at 3.24 eV, where ε is −3.2 + 12i along a, −1.1 + 9.2i along b and 3.7 + 8.5i along c."]}, "run_times": {"this_property": ["r²SCAN single point with independent-particle optics (18 atoms, 384 k-points, 192-point k-mesh for the optics, 127 bands, k·p interpolation between the k-points): 29 s on 16 vCPUs (Intel Xeon)."]}}